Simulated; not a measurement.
{"formula": "RhSnAs", "space_group": "P2_1/c", "property": "optical response and colour of a metal", "method": {"name": "r²SCAN", "program": "dft", "known_error": "In our tests on 21 metals, its reflectance near 633 nm missed the measured one by 4 percentage points in the median, but by 19 to 28 in copper, TiN and AuAl₂, and in an earlier test by 38 in VN."}, "notes": ["The spectrum is that of independent particles, without local fields or spin–orbit coupling. The free electrons' damping isn't calculated, but taken as 0.1 eV. The transitions between bands are smeared by 0.1 eV, and their lifetimes, which would smooth peaks and dips, are left out.", "A reflectance is a flat surface's at normal incidence, and the colour is that of its mirror reflection in daylight. They and ε are means over polarisations. The film is free-standing and has that mean ε, and the sunlight is AM1.5G. The sphere is far smaller than the wavelength, and a value for a range is a mean over photon energy. The dip is the lowest clear local minimum from 390 to 750 nm, and its place is only rough.", "The lowest plasmon is taken as the first energy at which ε₁ rises through zero with an ε₂ under 2, or under 5 if that zero is sharp. The strongest peak of energy loss can lie far higher. Over 8 eV ε₁ often grazes zero, so the plasmon can be many eV wide, and another zero could have counted. Its energy hasn't been tested against measurement."], "structure": {"cell": {"a": 6.427, "b": 6.282, "c": 6.493, "beta": 113.56}, "sites": [["Rh", "4e", 0.2047, 0.017, 0.1974], ["Sn", "4e", 0.3555, 0.6343, 0.1228], ["As", "4e", 0.153, 0.131, 0.8268]], "relaxed_in": "r²SCAN", "starting_structure": "a calculated one from the Alexandria database"}, "values": {"unscreened_plasma_energy_of_free_electrons_eV": 3.72, "least_unscreened_plasma_energy_over_polarisations_eV": 2.74, "polarisation_of_plasmon_and_onset": "in the direction in which the crystal conducts best", "lowest_plasmon_eV": 17.29, "interband_onset_eV": null, "reflectance_percent": {"450 nm": 51, "550 nm": 47, "633 nm": 44, "650 nm": 44}, "permittivity_at_633_nm": {"ε1": 7.3, "ε2": 16}, "dip_in_reflectance": {"wavelength_nm": 660, "reflectance_percent": 44}, "interband_ε2": {"0.5 eV": 70, "0.75 eV": 42, "1 eV": 26, "1.25 eV": 19, "1.5 eV": 17, "2 eV": 16, "3 eV": 19, "5 eV": 8.5}, "colour_CIELAB": {"L*": 74, "a*": -2, "b*": -5, "C*": 5}, "sunlight_absorbed_by_an_opaque_piece_percent": 45, "daylight_through_a_10_nm_film_percent": 24, "width_of_hyperbolic_range_eV": 0.0, "absorption_of_a_small_sphere_in_water_um2_per_um3": {"400 to 700 nm": 11, "700 to 1350 nm": 6.9}, "mean_interband_ε2_from_800_to_2500_nm": 32}, "ground_state": {"method": "r²SCAN", "program": "dft", "energy_above_hull_meV_per_atom": 74, "magnetic_order": "none"}, "notes_on_the_results": {"notes": ["The free electrons' plasma energy is 3.72 eV (4.3 along b, 4.0 at 27° from a and 2.7 at 50° from c). The plasmon is given for light polarised in the direction in which the crystal conducts best. That polarisation's ε₁ first rises through zero at 1.76 eV, but with an ε₂ of 14 that is too damped to count as a plasmon. The lowest zero that is sharp, or has little loss, is the plasmon at 17.29 eV.", "Up to 8 eV, the mean ε₂ of the transitions between bands has a local peak of 20 at 2.5 eV. For light polarised in the direction in which the crystal conducts best, the ε₂ of the transitions between bands is already over 1 at 0.3 eV, the lowest energy that is looked at, so no onset is given. A clear window, in which it stays under 1 just above the plasmon, is looked for only where the plasmon lies under 5 eV.", "At 633 nm, depending on the polarisation, the reflectance runs from 40 to 48%, a contrast of 8 points.", "Between 0.5 and 5 eV, a small sphere of it in water absorbs with its most prominent peak at 1.75 eV, where its cross-section for each volume is 10 μm² per μm³ and ε is −0.30 + 14i for the polarisation that absorbs most. By 5 eV that cross-section has risen further, to 65. The sphere's plasmon needs ε₁ near −3.5 and a small ε₂.", "From 0.83 eV to 1.76 eV, ε₁ is negative for one polarisation and positive for another, and that is the widest of several such stretches. But to count as hyperbolic it has to be larger in size than ε₂ in both, and no such range is 0.05 eV wide. Within that stretch it comes nearest at 1.43 eV, where ε is −5.5 + 19i along b and 5.0 + 17i at 37° from a."]}, "run_times": {"this_property": ["r²SCAN single point with independent-particle optics (12 atoms, 240 k-points, 120-point k-mesh for the optics, 184 bands, k·p interpolation between the k-points): 58 s on 16 vCPUs (Intel Xeon)."]}}